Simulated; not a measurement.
{"formula": "Ca11Al14O32", "space_group": "C2", "property": "refractive index and optical absorption", "method": {"name": "r²SCAN by independent particles, moved to HSE06's gap, without excitons, local fields, phonons or spin–orbit coupling", "program": "dft", "known_error": "In our tests on 54 crystals with direct gaps over 1.2 eV, it missed the refractive index measured below the gap by 3% on average, while Abbe numbers were about a quarter too high, and absorption near the edge was often only half the measured."}, "notes": ["The remaining notes are on the crystal's structure and ground state.", "The gap in r²SCAN is typically 20 to 30% too narrow, by our tests."], "structure": {"cell": {"a": 16.972, "b": 11.986, "c": 11.945, "beta": 134.74}, "sites": [["Ca", "2a", 0, 0, 0], ["Ca", "2a", 0, 0.4742, 0], ["Ca", "2b", 0, 0.7275, 0.5], ["Ca", "4c", 0.1124, 0.8637, 0.8609], ["Ca", "4c", 0.1338, 0.3558, 0.3882], ["Ca", "4c", 0.2477, 0.1111, 0.6321], ["Ca", "4c", 0.2499, 0.6098, 0.8871], ["Al", "2a", 0, 0.7359, 0], ["Al", "2b", 0, 0.9886, 0.5], ["Al", "4c", 0.017, 0.5936, 0.2498], ["Al", "4c", 0.0176, 0.1269, 0.2868], ["Al", "4c", 0.1255, 0.3592, 0.8735], ["Al", "4c", 0.2263, 0.8772, 0.2124], ["Al", "4c", 0.2325, 0.8434, 0.7496], ["Al", "4c", 0.2492, 0.6098, 0.6251], ["O", "4c", 0.0325, 0.2602, 0.7382], ["O", "4c", 0.0434, 0.4652, 0.8492], ["O", "4c", 0.0556, 0.6449, 0.1548], ["O", "4c", 0.0622, 0.0582, 0.4525], ["O", "4c", 0.0644, 0.6787, 0.748], ["O", "4c", 0.0683, 0.0458, 0.8844], ["O", "4c", 0.0948, 0.8274, 0.034], ["O", "4c", 0.1008, 0.8968, 0.6555], ["O", "4c", 0.1475, 0.5534, 0.436], ["O", "4c", 0.1497, 0.1633, 0.3613], ["O", "4c", 0.1805, 0.4235, 0.2456], ["O", "4c", 0.1918, 0.0145, 0.2232], ["O", "4c", 0.1926, 0.7106, 0.6571], ["O", "4c", 0.2148, 0.4128, 0.8607], ["O", "4c", 0.2174, 0.3052, 0.0659], ["O", "4c", 0.2189, 0.2957, 0.6302]], "relaxed_in": "r²SCAN", "starting_structure": "a calculated one from the Materials Project"}, "values": {"refractive_index_at_long_wavelengths": 1.58, "electronic_permittivity": 2.49, "refractive_index_at_589_nm": 1.6, "birefringence_at_long_wavelengths": 0.004, "birefringence_at_589_nm": 0.004, "abbe_number": 52, "onset_of_direct_absorption_at_1_per_μm_eV": 5.58, "onset_above_band_gap_eV": 0.68, "onset_of_direct_absorption_at_10_per_μm_eV": 6.37, "direct_absorption_at_589_nm_per_μm": 0, "efficiency_of_an_ideal_solar_cell_0.5_μm_thick_by_direct_absorption_percent": 0.0}, "ground_state": {"method": "r²SCAN", "program": "dft", "energy_above_hull_meV_per_atom": 14, "magnetic_order": "none"}, "notes_on_the_results": {"notes": ["Every transition is moved up by 1.07 eV, which makes the least direct gap 4.90 eV, as in HSE06. That is also its band gap.", "The transition across r²SCAN's least direct gap, at Γ, is weak: its Kane energy 2|p|²/m is 0.06 eV, as a mean over polarisations. That is summed over the 2 transitions within about 0.03 eV of the lowest. The first transition at that point whose mean Kane energy is 1 eV or more lies 1.10 eV higher.", "Direct absorption that is under 1 per μm, but can still matter in a thick piece, begins at the least direct gap of 4.90 eV.", "Some polarisation reaches 1 per μm at 5.47 eV, and at 5.75 eV all of them do, a spread of 0.27 eV. The first polarisation lies along b and the last perpendicular to the bc plane, 90° apart.", "Up to 12 eV, the mean ε₂, smoothed, has peaks of 0.74 at 7.1 eV and 3.1 at 10.3 eV.", "The onsets share the error of HSE06's gap. In our tests on crystals other than halides to which it gave 4 to 6 eV, HSE06 missed 14 measured band gaps by 0.4 eV on average, nearly always too narrow, and 28 edges of absorption by as much, either way."]}, "run_times": {"this_property": ["HSE06 single point (57 atoms, 2×2×2 k-mesh): 27 s on 32 vCPUs (Intel Xeon).", "r²SCAN single point with independent-particle optics, 2 runs (57 atoms, 3×3×3 k-mesh): 48 s (1 k-point for the optics, 156 empty bands) and 31 min (234 empty bands) on 16 vCPUs (AMD EPYC).", "Together these used 8.6 vCPU-hours."]}}